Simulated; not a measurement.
{"subject": "A step of wet etching: the Sn–O bond of Sn(OH)₃–OSn(OH)₃, attacked in water by OH⁻, with 2 further water molecules", "context": "The cluster is a free molecule that stands for one site of SnO₂, with no lattice to hold it. A metal starts with at most four neighbours here, fewer than it has in many solids, and so may react far more easily than its film. Its levels include its uptake of water, which is taken to be fast, so they aren't like for like with a nonmetal's. It can take up only the case's own few waters, which it shares with any second metal, so it may still have too few. The etchant is met in TMAH, KOH and ammonia baths. Clusters and etchants are crossed systematically, so this needn't be a workable etch, and one step's rate isn't a film's etch rate.", "cluster_smiles": "[OH][Sn]([OH])([OH])[O:2][Sn:1]([OH])([OH])[OH]", "etchant_smiles": "[OH-:3]", "numbered_atoms": "1 is the centre, 2 leaves it, and 3 or an atom like it attacks. Protons on N, O, S and halogens are free to move, so the names are of the starting forms.", "total_charge": -1, "method": {"search": "A learned potential (OrbMol-v2), with a correction for the solvent that we fitted to DFT, searched at random for the complexes, intermediates and saddles, with protons passing directly or by way of the other molecules. It kept only paths on which the named etchant breaks the named bond, though a water may bind the centre too, and which leave the cluster's other bonds whole. So an attack by another of the molecules, on another bond or on a capping group may be faster. It also left out structures with a further bridge to a metal, which can be much lower. Most of that search ran on a quicker network that we taught to copy the potential, which then refined the lowest. A second search tried more of the waters on each metal, and other ways of sharing them and their protons, at the minima and saddles of the likelier paths, and a third did so again at those that then seemed to decide the barrier. DFT converged those that seemed clearly lower, and ωB97M-V chose among them. B3LYP-D4 binds each of a metal's ligands about 10 kJ/mol more weakly than ωB97M-V. That, and its liking for H₃O⁺, were then allowed for in choosing those forms, the paths and the side wells. All structures are closed shells, so no path by way of radicals, or of the solid's own electrons and holes, was searched.", "structures_and_vibrations": "B3LYP-D4 in PySCF, in a C-PCM continuum of water with SMD's radii (but at least 2 Å for metals), then converged the lowest candidates, followed each saddle downhill to both its ends by relaxations in short steps, and gave the vibrations, by differences of its forces. Its basis is def2-SVP on H to F, and def2-TZVP on heavier atoms without the main groups' f functions, with diffuse functions on N, chalcogens and halogens. Every structure, vibration and energy here is from DFT or beyond. ", "energies": "Final energies are single points by PySCF, in the def2-TZVPD basis with density fitting, in SMD's continuum of water at 25 °C, with SMD18's radii for Br and I and at least 2 Å for each metal. Elements past Kr have def2's scalar-relativistic core potentials, and there is no other relativity, no spin–orbit coupling and no counterpoise correction. The second continuum is C-PCM, with 1.2 times the van der Waals radii (1.32 Å for H, and at least 2.4 Å for metals) and no surface tensions. The values in a vacuum are on the same structures. There most ions with two or more negative charges don't bind their last electrons, which only the basis holds in. CCSD(T) is a composite estimate of its basis limit in a vacuum, with ωB97M-V's solvation energy added: Hartree–Fock in quadruple zeta, MP2's correlation extrapolated from triple and quadruple zeta (both by PySCF), and Psi4's DLPNO-CCSD(T) less its local MP2 in triple zeta, with its normal cut-offs, but for a tight one on pairs and looser ones on triples. The bases are jun-cc-pV(n+d)Z for H, B to F and Al to Cl, cc-pwCVnZ for the d block, and aug-cc-pwCVnZ less its highest diffuse shell for the heavier p block, with core potentials from Cu on. The d block's outer cores and the heavier p block's d shells are correlated, and other cores are frozen. On 14 small reactions of ours, the local approximation was 0.014 eV (0.6% of their mean size) from canonical CCSD(T) on average, and at most 0.04 eV (3%), and bound every complex a little too weakly.", "charges_and_bond_orders": "Charges, Wiberg's bond orders (both in intrinsic atomic orbitals) and frontier levels are ωB97M-V's in SMD. Atoms are numbered by their lines in that point's own structure, and angles are in degrees.", "free_energies": "A free energy adds to each method's energy the zero-point and thermal terms of a rigid rotor and harmonic oscillator, with Grimme's free-rotor entropy for soft modes, at 1 mol/L. Each state is the lowest arrangement that was found for it, with no symmetry number or entropy of conformers, so values are for one bond. Changes of conformer and of hydrogen bonds, the moves of protons away from an intermediate's centre or within the reactants' and products' complexes, and a metal's uptake of water are all taken to be fast.", "barriers_and_rates": "The barrier is the largest rise in free energy along the path, from the separate reactants, their complex, or any intermediate that is reached before that rise's top. B3LYP-D4, with estimated thermal terms, judges which minima off the path are so reached. But where such a minimum seemed deep enough to raise the barrier, and its way in lay within about 30 kJ/mol of that top, ωB97M-V at 25 °C settles it for all methods. Every method's barrier is along the path that is lowest by ωB97M-V, which needn't be its own lowest. Rates are Eyring's, with no tunnelling or recrossing. The continuum is that of pure water at 25 °C at every temperature, which is a rough stand-in for a hot or concentrated bath, and its own entropy is counted in the energy. Bringing molecules together costs a gas's entropy here, so a barrier from the separate reactants probably grows too fast with temperature, by roughly 15 kJ/mol in 100 K, and these rates give no reliable activation energy."}, "known_errors": "These calculations missed their check against measurements, in every method. On 31 measured rates of molecules in water, ωB97M-V's barriers are 13 kJ/mol (17%) off on average, which is over a hundredfold in rate. It orders 49 of 53 clearly different pairs of molecules' rates rightly, but its differences are about as far off as the measured ones are large. Against 19 etch rates of Si, Ge and their compounds, each taken as one site's barrier, it's 27 kJ/mol (30%) off, and orders only 16 of 21 clear pairs rightly, so it doesn't predict selectivities. Its 22 activation energies are 30 kJ/mol (51%) too low on average. No molecule tested an oxidation, fluoride's attack on Si, or any bond of Si or Ge but Si–O, and nothing tested HfO₂, ZrO₂, a low-k film or any III–V compound but AlN. For metals, ωB97M-V's barriers are 15 kJ/mol (29%) too low on average for eight exchanges on dissolved Al and Ga. Against nine etch rates of metals' oxides they are 44 (54%) too low, and order only 8 of 14 clear pairs rightly. Water's own path also runs in such a bath, so a barrier above water's doesn't mean that this etchant slows the step. In our own tests, three new searches in place of the one, with an earlier and less thorough way of following them up, moved 102 barriers by 4 kJ/mol (6%) on average, 13 of them by over 10, and by at most 26. Converging and vibrating the structures again in a triple-zeta basis on every atom moved 21 smaller cases' barriers by 1.2 kJ/mol (1.4%) on average, and by at most 4. The forces leave out the grid's response. Adding it, on a finer grid, moved 34 structures' free energies by 0.3 kJ/mol on average (0.4% of a typical barrier), and by at most 3.", "separate_reactants": {"about": "The zero of every level is the cluster alone at 1 mol/L, and the etchant together with its waters at 1 mol/L, each in the continuum. Its metal has taken up no more water there, so the other levels include any that it then binds.", "cluster": {"centre": "Sn6", "centre's_charge": 2.04, "centre's_neighbours": [{"atoms": "Sn6–O5", "group": "O(Sn), which leaves", "length_ang": 1.967, "bond_order": 0.71, "charge": -1.03, "hydrogen_bonds_accepted": 0}, {"atoms": "Sn6–O7", "group": "OH", "length_ang": 1.975, "bond_order": 0.72, "charge": -0.91, "hydrogen_bonds_accepted": 0, "angle_from_the_leaving_atom": 105}, {"atoms": "Sn6–O8", "group": "OH", "length_ang": 1.995, "bond_order": 0.66, "charge": -0.9, "hydrogen_bonds_accepted": 1, "angle_from_the_leaving_atom": 103}, {"atoms": "Sn6–O9", "group": "OH", "length_ang": 1.979, "bond_order": 0.71, "charge": -0.91, "hydrogen_bonds_accepted": 0, "angle_from_the_leaving_atom": 114}], "highest_filled_eV": -11.376, "lowest_empty_eV": -0.592}, "etchant_with_its_waters": {"molecules": "OH⁻ + 2 H₂O", "highest_filled_eV": -9.597}}, "mechanism": "hydrolysis, in which the metal's uptake of water isn't counted as a step of its own", "lowest_path_found": [{"point": "the reactants' complex", "molecules": "Sn₂H₁₁O₁₀⁻", "free_energy_at_25_C_kJ_per_mol": {"ωB97M-V": -140.8, "PBE0-D3(BJ)": -119.4, "r²SCAN-D4": -144.2, "LC-ωPBE-D3(BJ)": -131.2, "ωB97M-V in C-PCM": -165.1}, "energy_without_thermal_terms_by_ωB97M-V_kJ_per_mol": -220.1, "centre": "Sn6", "centre's_charge": 1.94, "centre's_neighbours": [{"atoms": "Sn6–O5", "group": "OH(Sn), which leaves", "length_ang": 2.157, "bond_order": 0.38, "charge": -0.86, "hydrogen_bonds_accepted": 0}, {"atoms": "Sn6–O7", "group": "OH", "length_ang": 2.051, "bond_order": 0.54, "charge": -0.92, "hydrogen_bonds_accepted": 1, "angle_from_the_leaving_atom": 84}, {"atoms": "Sn6–O8", "group": "OH", "length_ang": 2.04, "bond_order": 0.58, "charge": -0.98, "hydrogen_bonds_accepted": 0, "angle_from_the_leaving_atom": 92}, {"atoms": "Sn6–O9", "group": "OH", "length_ang": 2.039, "bond_order": 0.58, "charge": -0.97, "hydrogen_bonds_accepted": 0, "angle_from_the_leaving_atom": 88}, {"atoms": "Sn6–O10", "group": "OH", "length_ang": 2.048, "bond_order": 0.57, "charge": -0.98, "hydrogen_bonds_accepted": 0, "angle_from_the_leaving_atom": 167}, {"atoms": "Sn6–O11", "group": "OH₂", "length_ang": 2.286, "bond_order": 0.28, "charge": -0.74, "hydrogen_bonds_accepted": 0, "angle_from_the_leaving_atom": 83}]}, {"point": "saddle 1", "what": "Between the two ends of its descents, Sn6–O5 breaks.", "unstable_mode_per_cm": "80i", "that_mode_mostly_changes": ["O5–Sn6"], "free_energy_at_25_C_kJ_per_mol": {"ωB97M-V": -92.7, "PBE0-D3(BJ)": -76.6, "r²SCAN-D4": -99.0, "LC-ωPBE-D3(BJ)": -83.4, "ωB97M-V in C-PCM": -115.4}, "energy_without_thermal_terms_by_ωB97M-V_kJ_per_mol": -177.9, "centre": "Sn6", "centre's_charge": 1.95, "centre's_neighbours": [{"atoms": "Sn6–O5", "group": "OH(Sn), which leaves", "length_ang": 3.054, "bond_order": 0.06, "charge": -0.9, "hydrogen_bonds_accepted": 1}, {"atoms": "Sn6–O7", "group": "OH", "length_ang": 2.01, "bond_order": 0.63, "charge": -0.96, "hydrogen_bonds_accepted": 0, "angle_from_the_leaving_atom": 164}, {"atoms": "Sn6–O8", "group": "OH", "length_ang": 1.994, "bond_order": 0.67, "charge": -0.95, "hydrogen_bonds_accepted": 0, "angle_from_the_leaving_atom": 79}, {"atoms": "Sn6–O9", "group": "OH", "length_ang": 2.005, "bond_order": 0.64, "charge": -0.96, "hydrogen_bonds_accepted": 0, "angle_from_the_leaving_atom": 61}, {"atoms": "Sn6–O10", "group": "OH", "length_ang": 2.039, "bond_order": 0.59, "charge": -0.97, "hydrogen_bonds_accepted": 0, "angle_from_the_leaving_atom": 94}, {"atoms": "Sn6–O11", "group": "OH₂", "length_ang": 2.254, "bond_order": 0.31, "charge": -0.74, "hydrogen_bonds_accepted": 0, "angle_from_the_leaving_atom": 84}]}, {"point": "the products' complex", "molecules": "SnH₆O₅ + SnH₅O₅⁻", "free_energy_at_25_C_kJ_per_mol": {"ωB97M-V": -102.3, "PBE0-D3(BJ)": -89.8, "r²SCAN-D4": -110.2, "LC-ωPBE-D3(BJ)": -95.7, "ωB97M-V in C-PCM": -122.0}, "energy_without_thermal_terms_by_ωB97M-V_kJ_per_mol": -183.9, "centre": "Sn6", "centre's_charge": 1.96, "centre's_neighbours": [{"atoms": "Sn6–O5", "group": "OH(Sn), which leaves", "length_ang": 4.014, "bond_order": 0, "charge": -0.91, "hydrogen_bonds_accepted": 1}, {"atoms": "Sn6–O7", "group": "OH", "length_ang": 2.019, "bond_order": 0.63, "charge": -0.96, "hydrogen_bonds_accepted": 0}, {"atoms": "Sn6–O8", "group": "OH", "length_ang": 2.033, "bond_order": 0.57, "charge": -0.92, "hydrogen_bonds_accepted": 1}, {"atoms": "Sn6–O9", "group": "OH", "length_ang": 2.006, "bond_order": 0.64, "charge": -0.97, "hydrogen_bonds_accepted": 0}, {"atoms": "Sn6–O10", "group": "OH", "length_ang": 2.055, "bond_order": 0.57, "charge": -0.98, "hydrogen_bonds_accepted": 0}, {"atoms": "Sn6–O11", "group": "OH", "length_ang": 2.09, "bond_order": 0.48, "charge": -0.88, "hydrogen_bonds_accepted": 1}]}], "barrier": {"at_25_C_kJ_per_mol": {"ωB97M-V": 48.1, "PBE0-D3(BJ)": 42.8, "r²SCAN-D4": 45.2, "LC-ωPBE-D3(BJ)": 47.7, "ωB97M-V in C-PCM": 49.6}, "range_over_the_methods_kJ_per_mol": 6.8, "that_range_as_percent_of_ωB97M-V's_barrier": 14, "by_ωB97M-V_it_runs": "from the reactants' complex to saddle 1", "its_parts_by_ωB97M-V_kJ_per_mol": {"energy_in_a_vacuum": 31.4, "the_continuum": 10.8, "zero_point_energy": 1.3, "thermal_enthalpy": -4.0, "minus_T_times_entropy": 8.6}, "the_same_rise_by_the_structures'_B3LYP-D4_kJ_per_mol": 45.1}, "rates": [{"celsius": 25, "barrier_by_ωB97M-V_kJ_per_mol": 48.1, "log10_of_the_rate_per_second_with_1_mol_per_L_of_etchant": {"ωB97M-V": 4.4, "PBE0-D3(BJ)": 5.3, "r²SCAN-D4": 4.9, "LC-ωPBE-D3(BJ)": 4.4, "ωB97M-V in C-PCM": 4.1}}, {"celsius": 80, "barrier_by_ωB97M-V_kJ_per_mol": 49.6, "log10_of_the_rate_per_second_with_1_mol_per_L_of_etchant": {"ωB97M-V": 5.5, "PBE0-D3(BJ)": 6.3, "r²SCAN-D4": 6.0, "LC-ωPBE-D3(BJ)": 5.6, "ωB97M-V in C-PCM": 5.3}}], "net_reaction": {"about": "That bond's reaction with the neutral reagent, between separate molecules in the continuum with no explicit water, each at 1 mol/L but for water, which is pure. Against eight measured equilibria, ωB97M-V's net reactions are 28 kJ/mol (109%) too favourable for the four in which HF replaces a borate's OH, and 6 (47%) off on average for the rest.", "smiles": "O + [OH][Sn]([OH])([OH])[O][Sn]([OH])([OH])[OH] >> [OH][Sn]([OH])([OH])[OH] + [OH][Sn]([OH])([OH])[OH]", "free_energy_at_25_C_kJ_per_mol": {"ωB97M-V": -12.3, "PBE0-D3(BJ)": -11.3, "r²SCAN-D4": -11.2, "LC-ωPBE-D3(BJ)": -11.4, "CCSD(T)": -8.0, "ωB97M-V in C-PCM": -9.2}, "energy_without_thermal_terms_by_ωB97M-V_kJ_per_mol": 21.3}, "starts_in_the_search": 12483, "series": ["M(OH)₃–OM(OH)₃, in which what changes is the element M", "Sn(OH)₃ bound to a metal through O, in which what changes is the group that leaves", "Sn(OH)₃–OSn(OH)₃ with each etchant"], "structures_ang": {"the separate cluster": ["O -0.421 2.334 -2.634", "Sn 0.180 0.632 -1.827", "O -1.184 -0.805 -1.900", "O 1.748 0.266 -2.974", "O 0.705 0.895 0.064", "Sn 0.072 -0.106 1.635", "O -0.636 1.274 2.857", "O -1.339 -1.302 0.886", "O 1.493 -1.067 2.622", "H -1.204 2.687 -2.177", "H -1.347 -1.128 -0.982", "H 2.152 -0.593 -2.761", "H -0.697 0.946 3.771", "H -1.331 -2.187 1.290", "H 1.810 -1.846 2.132"], "the reactants' complex": ["O -3.674 0.524 -1.698", "Sn -1.987 0.604 -0.551", "O -0.823 1.302 -2.008", "O -2.936 1.677 0.854", "O -0.325 0.739 0.800", "Sn 1.704 0.009 0.738", "O 1.692 0.823 -1.145", "O 2.402 1.676 1.683", "O 1.393 -0.843 2.564", "O 3.473 -0.936 0.324", "O 0.716 -1.872 -0.104", "O -1.838 -1.399 -0.229", "H -3.457 0.246 -2.602", "H 0.129 1.163 -1.754", "H -3.856 1.834 0.585", "H 2.266 0.320 -1.743", "H 2.634 2.357 1.033", "H 1.023 -1.733 2.462", "H -0.623 0.800 1.722", "H -0.288 -1.783 -0.200", "H 1.056 -2.114 -0.980", "H 3.734 -1.490 1.076", "H -2.416 -1.904 -0.824"], "saddle 1": ["O -1.308 -1.302 -1.344", "Sn 0.541 -1.924 -0.640", "O 0.538 -3.318 -2.094", "O -0.402 -2.036 1.153", "O 1.242 -0.047 -0.959", "Sn -0.418 1.975 0.615", "O -1.873 3.219 1.230", "O -0.020 0.617 2.020", "O -0.198 2.239 -1.360", "O 1.203 3.059 1.213", "O -2.158 0.680 0.002", "O 2.314 -2.684 0.057", "H -1.290 -1.105 -2.293", "H 1.360 -3.833 -2.064", "H 0.143 -2.529 1.787", "H -1.485 3.992 1.671", "H -0.257 -0.299 1.745", "H 0.375 1.487 -1.619", "H 2.180 0.029 -0.719", "H -2.639 0.306 0.758", "H -1.848 -0.125 -0.568", "H 1.373 3.779 0.586", "H 2.628 -2.180 0.824"], "the products' complex": ["O -1.332 -1.409 -0.959", "Sn 0.805 -1.995 -0.850", "O 0.220 -3.749 -1.613", "O 0.806 -1.707 1.118", "O 0.992 -0.359 -2.015", "Sn -0.563 1.950 0.877", "O -1.831 3.517 0.761", "O -0.898 0.285 1.994", "O 1.052 1.873 -0.310", "O 0.433 2.934 2.382", "O -1.811 0.995 -0.501", "O 2.727 -2.640 -0.986", "H -1.534 -0.390 -0.773", "H -0.731 -3.748 -1.807", "H 0.146 -1.024 1.400", "H -1.535 4.226 1.353", "H -0.597 0.434 2.905", "H 0.978 1.128 -0.952", "H 1.879 -0.341 -2.410", "H -1.886 1.494 -1.329", "H -1.904 -1.918 -0.360", "H 1.257 2.474 2.606", "H 3.327 -2.029 -0.530"]}, "run_times": ["search by a learned potential (OrbMol-v2) plus a model of solvation, 6 runs (8 to 23 atoms): 68 to 1,165 s each on 16 vCPUs (AMD EPYC, Intel Xeon).", "convergence of saddles, with the descents to their ends, by B3LYP-D4 in C-PCM water, in PySCF (23 atoms): 888 s on 8 vCPUs (Intel Xeon).", "relaxation of the lowest candidates by B3LYP-D4 in C-PCM water, in PySCF, 3 runs (15 to 23 atoms): 288 to 448 s each on 8 vCPUs (AMD EPYC).", "vibrations by B3LYP-D4 in C-PCM water, in PySCF, 4 runs (15 to 23 atoms): 254 to 806 s each on 16 vCPUs (AMD EPYC).", "def2-TZVPD single points in PySCF, in four functionals in SMD water, and in ωB97M-V also in C-PCM and a vacuum, 7 runs (3 to 23 atoms): 18 to 975 s each on 4 vCPUs (AMD EPYC, Intel Xeon).", "relaxation of the lowest candidates by B3LYP-D4 in C-PCM water, in PySCF, 3 runs (3 to 9 atoms): 17 to 108 s each on 4 vCPUs (AMD EPYC).", "vibrations by B3LYP-D4 in C-PCM water, in PySCF, 3 runs (3 to 9 atoms): 7 to 149 s each on 4 vCPUs (AMD EPYC, Intel Xeon).", "search by a learned potential (OrbMol-v2) plus a model of solvation, 2 runs (3 to 9 atoms): 10 to 143 s each on 4 vCPUs (AMD EPYC)."]}